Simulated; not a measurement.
{"formula": "CaGeS2", "space_group": "Pmc2_1", "property": "orbital make-up of the electronic states", "method": {"name": "r²SCAN, with Löwdin's projections of the states", "program": "our DFT code", "known_error": "In our tests on 61 crystals, our DFT code and VASP agreed within 0.05 eV on a centre and 1 point on a share nine times in ten, but another choice of orbitals often changes a share by 10 to 60% of itself, and typically moves a centre by 0.1 eV, or by 0.3 for an early metal's d and 0.7 for a metal's p."}, "notes": ["Our DFT code projects the states on free atoms' orbitals, made orthogonal by Löwdin's method, and our own script averages over energy, so counts and shares are approximate.", "A shell's centre is the mean energy of the middle 80% of its filled states, over all its element's atoms, and its marks are the means around their 10% and 90% points. Its count includes its share of the bonds, so a formally empty shell has one too.", "Energies are from the valence-band top, and states are counted down to −17 eV. A shell may have gaps between its marks, so its centre is a mean and needn't be a level. Weight in a distant band can pull a mark far out, and the centre too.", "The shares of the highest filled and the lowest empty state are means over any states that are degenerate with them. Those within 0.3 eV can differ, since a flatter band nearby can outweigh that state.", "The rest of the states lies in shells that aren't named, such as most elements' outer s, or in no orbital, as between the atoms. Most metals' empty p shells aren't projected on, so their neighbours' counts and shares take in part of that weight.", "The empty d shell of Ca is projected on for the shares, and not for the counts.", "The d shell of Ca is wide enough to take in part of the neighbours' states, so its weight in the filled states can be too high."], "values": {"filled_shells": {"Ge 4s": {"electrons_per_atom": 1.7, "centre_eV": -7.23, "lower_mark_eV": -13.0, "upper_mark_eV": -1.0}, "Ge 4p": {"electrons_per_atom": 2.2, "centre_eV": null, "lower_mark_eV": null, "upper_mark_eV": -1.0}, "S 3p": {"electrons_per_atom": 4.9, "centre_eV": -3.05, "lower_mark_eV": -5.7, "upper_mark_eV": -1.4}}, "shares_within_0.3_eV_of_the_valence_band_top_percent": {"S 3p": 49, "Ge 4s": 23, "Ge 4p": 19, "Ca 3d": 4, "the rest": 5}, "shares_within_0.3_eV_of_the_conduction_band_bottom_percent": {"Ge 4p": 64, "S 3p": 8, "Ca 3d": 4, "Ge 4s": 3, "the rest": 21}, "shares_of_the_highest_filled_state_percent": {"S 3p": 45, "Ge 4s": 27, "Ge 4p": 19, "Ca 3d": 3, "the rest": 7}, "shares_of_the_lowest_empty_state_percent": {"Ge 4p": 68, "S 3p": 5, "Ca 3d": 3, "Ge 4s": 1, "the rest": 23}}, "structure": {"cell": {"a": 3.929, "b": 3.971, "c": 10.846}, "sites": [["Ca", "2a", 0, 0.1901, 0], ["Ge", "2b", 0.5, 0.3786, 0.2346], ["S", "2a", 0, 0.2402, 0.7252], ["S", "2b", 0.5, 0.3097, 0.4454]], "relaxed_in": "r²SCAN", "starting_structure": "a calculated one from the Open Quantum Materials Database"}, "ground_state": {"method": "r²SCAN", "program": "our DFT code", "energy_above_hull_meV_per_atom": 87, "magnetic_order": "none"}, "notes_on_the_results": {"notes": ["Part of Ge 4p lies far down, among the s bands, which pull its lower mark down to −13.1 eV, and can pull its centre too, which comes out at −4.57 eV, so neither is given as a value.", "The remaining notes are on the crystal's structure and ground state.", "At its size, the gap in r²SCAN is typically 20 to 40% too narrow, by our tests, and can be under half the real one."]}, "run_times": {"this_property": ["Our DFT code, r²SCAN single point with density of states, 2 runs (8 atoms, 192 k-points, 980-point k-mesh for the density of states): 18 to 24 s each on 16 vCPUs (AMD EPYC).", "Of these, the runs added for the analysis of the shells (methods run: r²SCAN) used 6.4 vCPU-minutes.", "Of these, the runs added for the analysis of the band edges (methods run: r²SCAN) used 4.8 vCPU-minutes.", "A calculation may also rest on runs that weren't added for it."]}}